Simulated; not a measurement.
{"formula": "BaBr2", "space_group": "Pnma", "property": "an insulator's quasiparticle gap, as photoemission measures it", "method": {"name": "G₀W₀, starting from the crystal as relaxed in r²SCAN+rVV10", "program": "dft", "settings": {"start": "PBE"}, "as_run": ["G₀W₀ from PBE, by the DFT code, on the structure that r²SCAN+rVV10 relaxed in the DFT code, with the screening's full dependence on frequency and without spin–orbit coupling or phonons."], "by_quantity": ["band gap, least direct gap: G₀W₀ from PBE"], "in_general": "One step of many-body perturbation theory corrects a starting functional's band edges for screened exchange and correlation. Excitons, phonons and spin–orbit coupling, which usually lower absorption edges, are left out. Started from r²SCAN it averaged 0.1 eV above 24 simple solids' measured gaps, and started from HSE06 0.3, scattering by 0.2. From r²SCAN, shallow filled d levels left gaps too narrow, by 1.4 eV in CuCl and 0.5 in ZnO, probably partly because our basis is incomplete. The DFT code calculates the quasiparticle levels. Our own scripts extrapolate them in plane waves and k-points, interpolate the corrections onto the crystal's denser bands, and for heavy atoms may estimate spin–orbit coupling from its effect in r²SCAN.", "caveats": ["One step of GW depends on its start. From PBE it usually leaves gaps too narrow, most with shallow filled d levels, or where it more than doubles PBE's gap."]}, "notes": ["G₀W₀ from PBE, by the DFT code, on the structure that r²SCAN+rVV10 relaxed in the DFT code, with the screening's full dependence on frequency and without spin–orbit coupling or phonons."], "values": {"band_gap_by_G₀W₀_from_PBE_in_eV": 6.54, "least_direct_gap_by_G₀W₀_from_PBE_in_eV": 6.54, "excess_of_the_least_direct_gap_over_the_band_gap_by_G₀W₀_from_PBE_in_eV": 0}, "structure": {"cell": {"a": 8.232, "b": 4.932, "c": 9.921}, "sites": [["Ba", "4c", 0.2487, 0.25, 0.1199], ["Br", "4c", 0.0292, 0.25, 0.8294], ["Br", "4c", 0.1438, 0.25, 0.4312]], "relaxed_in": "r²SCAN+rVV10", "starting_structure": "a measured one from the Crystallography Open Database"}, "notes_on_the_results": {"notes": ["Band gap by G₀W₀: 6.54 eV, direct, at Γ. Other k-points, in another valley or along a flat band, lie so near an edge in energy that whether the gap is direct is too close to tell. Taken at face value, the valence band is 0.02 eV lower at a point near k = (0.25, 0.17, 0) than at Γ. Here k is in the reciprocal axes of the conventional cell.", "In PBE, G₀W₀'s two edge states lie 4.22 eV apart. With bare exact exchange in place of PBE's exchange and correlation they would lie 12.0 eV apart, so screening takes back 5.5 eV. The quasiparticles' weights Z are 0.79 at the top and 0.83 at the bottom.", "Convergence: 16 k-points, with the screening and the empty bands cut off at 100 eV, give an unconverged 6.11 eV. Extrapolating the mesh, from 8 and 16 points, changes that by +0.02 eV. Extrapolating the basis, by runs with harder PAW files and cutoffs of up to 260 eV on a coarser mesh, and by a remainder that is fitted to higher cutoffs in small cells, changes it by +0.41 eV. The numerical error is about ±0.07 eV, mostly from the basis.", "Spin–orbit coupling narrows r²SCAN's gap by 0.16 eV."], "on_the_method": {"caveats": ["The numerical error is about ±0.07 eV, mostly from the basis."], "uncertainty_of_the_calculation": {"band gap": "0.07 eV"}}}, "run_times": {"this_calculation": ["G₀W₀@PBE quasiparticle energies with their ground state, 3 runs (12 atoms): from 64 s (2 k-points, 963 bands, 100 eV screening cutoff) to 5.0 min (8 k-points, 963 bands, 100 eV screening cutoff) on 4 vCPUs (AMD EPYC), summing to 8.2 min.", "G₀W₀@PBE quasiparticle energies with their ground state, 2 runs (12 atoms): 2.7 min (2 k-points, 2,027 bands, 165 eV screening cutoff) and 4.7 min (16 k-points, 963 bands, 100 eV screening cutoff) on 16 vCPUs (AMD EPYC).", "G₀W₀@PBE quasiparticle energies with their ground state (12 atoms, 2 k-points, 3,923 bands, 260 eV screening cutoff): 7.6 min on 60 vCPUs (AMD EPYC).", "r²SCAN+rVV10 single point with band energies (12 atoms, 24 k-points, bands at 2 k-points): 13 s on 4 vCPUs (AMD EPYC).", "r²SCAN single point, 2 runs (12 atoms): 4 s (24 k-points) and 9 s (108 k-points) on 4 vCPUs (AMD EPYC).", "r²SCAN single point with band energies (12 atoms, 24 k-points, bands at 54 k-points): 5 s on 16 vCPUs (AMD EPYC).", "r²SCAN single point with band energies (12 atoms, 24 k-points, bands at 14 k-points): 7 s on 4 vCPUs (AMD EPYC).", "r²SCAN+SOC single point with band energies (12 atoms, 24 k-points, with a search for the band edges over many further k-points): 2.2 min on 16 vCPUs (AMD EPYC).", "Together these used 11 vCPU-hours."]}}